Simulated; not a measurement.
{"formula": "Ca(SCN)2·4H2O", "space_group": "P3_221", "property": "large polarons", "method": {"name": "r²SCAN+rVV10, by Fröhlich's model and Feynman's solution of it, from the band masses, the Born charges and the vibrations at Γ, with the response to a field in r²SCAN", "program": "dft", "known_error": "In our tests on six simple semiconductors and halides, the electrons' coupling lay within 20% of the value that follows from measurements in five (listed by Devreese, arXiv:cond-mat/0004497) and was half of it in CuCl (whose measured phonon we took from memory), and holes, edges of d or f bands and compounds of Pb, Bi or Po weren't tested."}, "notes": ["Masses are in electron masses, at the polar phonons' energy from each band edge, and α is the Fröhlich coupling. The model leaves out short-range forces, which can trap a carrier whatever its α.", "The remaining notes are on the crystal's structure and ground state.", "The gap in r²SCAN+rVV10 is typically 20 to 30% too narrow, by our tests."], "structure": {"cell": {"a": 7.843, "c": 12.481}, "sites": [["Ca", "3a", 0.0017, 0, "2/3"], ["C", "6c", 0.2216, 0.7418, 0.782], ["O", "6c", 0.0154, 0.8167, 0.493], ["O", "6c", 0.0203, 0.3152, 0.6772], ["N", "6c", 0.1358, 0.7986, 0.7303], ["H", "6c", 0.0785, 0.423, 0.9622], ["H", "6c", 0.1002, 0.7917, 0.1552], ["H", "6c", 0.1159, 0.4331, 0.639], ["H", "6c", 0.1244, 0.7898, 0.4965], ["S", "6c", 0.3249, 0.66, 0.1915]], "relaxed_in": "r²SCAN+rVV10", "starting_structure": "a measured one from the Crystallography Open Database"}, "values": {"electron_frohlich_coupling": 3.64, "electron_polaron_binding_meV": 150, "electron_polaron_mass_m_e": 1.8, "hole_frohlich_coupling": null, "hole_polaron_binding_meV": null, "hole_polaron_mass_m_e": null, "mean_longitudinal_polar_phonon_meV": 39}, "ground_state": {"method": "r²SCAN+rVV10", "program": "dft", "energy_above_hull_meV_per_atom": 120, "magnetic_order": "none"}, "notes_on_the_results": {"notes": ["ε∞ is 2.68 and ε₀ is 6.02, and 1/ε∞ − 1/ε₀, as a mean over directions, is 0.203. The longitudinal polar modes that screen most lie between 12 and 86 meV. One mean stands for them only roughly.", "Electrons, at Γ: the conductivity mass is 0.77, and α uses ⟨√m⟩² = 0.78. Summed over the polar modes, α is 3.64, and with a mean phonon of 39 meV the length √(ħ/2mω) is 11.1 Å. The polaron is bound by 150 meV, and its mass is 1.8.", "Holes, at Γ: the conductivity mass is 4.2, and α uses ⟨√m⟩² = 5.4. Summed over the polar modes, α is 9.29, and with a mean phonon of 39 meV the length √(ħ/2mω) is 4.3 Å. The polaron is bound by 473 meV, and its mass is 1400. With the band's anisotropy, the coupling is taken to add to the polaron's mass as α = 12.36 would in a round band. By direction and band, the masses run from about 2.0 to 11 or more, so one mass stands for them only roughly. The polaron's binding and mass are unsure, since so strongly coupled a carrier may well trap itself and hop, which a large polaron's model doesn't describe. None of these numbers for the holes counts as a value, since in r²SCAN+rVV10 another valley at M, or a flat stretch of the band, lies within 0.05 eV of their edge, and the model leaves that out."]}, "run_times": {"this_property": ["r²SCAN+rVV10 finite-difference Γ-point phonons with their ground state (57 atoms, 18 k-points): 13 min on 16 vCPUs (Intel Xeon).", "r²SCAN DFPT permittivity and Born charges with their ground state (57 atoms, 18 k-points, further k-points of its own for the field's response): 44 s on 16 vCPUs (Intel Xeon).", "r²SCAN+rVV10 single point with band energies, 4 runs (57 atoms, 18 k-points): from 29 s (bands at 18 k-points) to 66 s (bands at 56 k-points) on 16 vCPUs (Intel Xeon), summing to 2.8 min.", "Together these used 4.3 vCPU-hours."]}}